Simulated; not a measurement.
{"material": "amorphous La₀.₇Mg₀.₃O₁.₃₅ on 4H-SiC", "family": "amorphous insulators on GaN and silicon carbide", "design": {"channel": "4H-SiC", "host": "La", "guest": "Mg", "share": 0.3, "nitrogen": 0}, "what": "one periodic stack of amorphous La₀.₇Mg₀.₃O₁.₃₅ and 4H-SiC(0001), with two interfaces", "formula": "La28Mg12C120H24O66Si120", "method": "Quenched from the melt with the learned potential PET-MAD, and partly relaxed in r²SCAN with the channel's inner planes held. The barriers use this stack's line-up, HSE06 edges for the channel, and dielectric-dependent PBE0 edges for the vibrating glass. The channel is two mirrored halves, whose backs are capped with hydrogen and face each other across a gap.", "check_against_measurements": {"summary": "Barriers for holes were compared with 18 photoemission values from three groups, mostly of simple oxides on GaN. A change of insulator within one group's values was 0.63 eV off, against 1.03 eV for predicting no change, but among the metal oxides alone it was hardly better than predicting no change. Barriers for electrons failed the same check (1.6 eV off, no better than no change), and oxynitrides, the interface's own dipole and the other properties are unchecked.", "properties": {"barrier for holes": {"bar": "missed, with an error in a change of 0.63 eV, where 0.5 was allowed and predicting no change gives 1.03", "least_change_taken_as_resolved": "0.65 eV"}}, "failed": {"barrier for electrons": "an error in a change of 1.63 eV, against a bar of 0.50 and 1.60 for predicting no change"}}, "known_limit": "Against 12 measured cases on GaN and SiC, ten of this method's conduction edges were within about 0.8 eV, as often high as low. MgO's was about 3 eV too low, and that of an oxide of Al and Ti 1.5 eV too high. So a change in the barrier for electrons between insulators was no better than predicting none.", "caveats": ["By our own rule, a cell is partly crystallised if its cations' strongest Bragg peak is over half a perfect crystal's. Glassy ones have 0.15 to 0.4 of it, and some lie between.", "The hybrid's gaps of these glasses can miss those of real films by about 2 eV either way. Silica's is 9.9 eV against a measured 8.9 (Afanas'ev and Stesmans, 2000), and MgO's barriers on GaN are 2.3 eV for holes and 0.1 for electrons, against a measured 1.2 and 2.8 (Supardan and colleagues, 2019)."], "quench_ps": 13.8, "partly_crystallised": false, "strongest_bragg_peak_of_the_cations": 0.265, "barriers_ev": {"electrons": 0.315, "holes": 1.737}, "r2scan_gap_at_one_k_point_ev": 1.529, "largest_force_left_ev_angstrom": 0.118, "structure_from_learned_potential": {"lattice_angstrom": [[9.228, 5.328, 0.0], [-9.228, 5.328, 0.0], [0.0, 0.0, 46.845]], "sites_fractional": [["Si", 0.9993, 0.501, 0.5822], ["Si", 0.1677, 0.8393, 0.5851], ["Si", 0.0014, 0.0047, 0.5881], ["Si", 0.1651, 0.3362, 0.5852], ["Si", 0.3308, 0.6676, 0.586], ["Si", 0.3344, 0.1723, 0.5851], ["Si", 0.5009, 0.5024, 0.5855], ["Si", 0.6634, 0.8361, 0.5864], ["Si", 0.4995, 0.0029, 0.5846], ["Si", 0.6676, 0.3354, 0.5856], ["Si", 0.8353, 0.6694, 0.5849], ["Si", 0.8325, 0.1709, 0.5855], ["C", 0.1671, 0.6709, 0.5716], ["C", 0.3333, 0.0042, 0.5714], ["C", 0.1657, 0.1692, 0.5721], ["C", 0.3336, 0.5024, 0.572], ["C", 0.497, 0.834, 0.5717], ["C", 0.502, 0.3371, 0.5716], ["C", 0.6672, 0.6696, 0.5722], ["C", 0.8335, 0.0025, 0.5731], ["C", 0.6665, 0.1693, 0.5713], ["C", 0.8321, 0.5015, 0.5711], ["C", 0.0006, 0.838, 0.5722], ["C", 0.9995, 0.3346, 0.5708], ["Si", 0.1668, 0.6673, 0.5312], ["Si", 0.3332, 0.0007, 0.5313], ["Si", 0.166, 0.1667, 0.5318], ["Si", 0.3336, 0.5004, 0.5316], ["Si", 0.4995, 0.8332, 0.5316], ["Si", 0.5003, 0.334, 0.5314], ["Si", 0.6666, 0.6673, 0.5317], ["Si", 0.8336, 0.0002, 0.5322], ["Si", 0.6666, 0.167, 0.5313], ["Si", 0.833, 0.4999, 0.531], ["Si", 0.0001, 0.8348, 0.5317], ["Si", 0.9998, 0.3333, 0.5309], ["C", 0.1667, 0.5, 0.5179], ["C", 0.3333, 0.8333, 0.5179], ["C", 0.1667, 1.0, 0.5179], ["C", 0.3333, 0.3333, 0.5179], ["C", 0.5, 0.6667, 0.5179], ["C", 0.5, 0.1667, 0.5179], ["C", 0.6667, 0.5, 0.5179], ["C", 0.8333, 0.8333, 0.5179], ["C", 0.6667, 1.0, 0.5179], ["C", 0.8333, 0.3333, 0.5179], ["C", 0.0, 0.6667, 0.5179], ["C", 0.0, 0.1667, 0.5179], ["Si", 0.1667, 0.5, 0.4775], ["Si", 0.3333, 0.8333, 0.4775], ["Si", 0.1667, 1.0, 0.4775], ["Si", 0.3333, 0.3333, 0.4775], ["Si", 0.5, 0.6667, 0.4775], ["Si", 0.5, 0.1667, 0.4775], ["Si", 0.6667, 0.5, 0.4775], ["Si", 0.8333, 0.8333, 0.4775], ["Si", 0.6667, 1.0, 0.4775], ["Si", 0.8333, 0.3333, 0.4775], ["Si", 0.0, 0.6667, 0.4775], ["Si", 0.0, 0.1667, 0.4775], ["C", 0.1667, 0.6667, 0.464], ["C", 0.3333, 0.0, 0.464], ["C", 0.1667, 0.1667, 0.464], ["C", 0.3333, 0.5, 0.464], ["C", 0.5, 0.8333, 0.464], ["C", 0.5, 0.3333, 0.464], ["C", 0.6667, 0.6667, 0.464], ["C", 0.8333, 0.0, 0.464], ["C", 0.6667, 0.1667, 0.464], ["C", 0.8333, 0.5, 0.464], ["C", 0.0, 0.8333, 0.464], ["C", 0.0, 0.3333, 0.464], ["Si", 0.1667, 0.6667, 0.4237], ["Si", 0.3333, 0.0, 0.4237], ["Si", 0.1667, 0.1667, 0.4237], ["Si", 0.3333, 0.5, 0.4237], ["Si", 0.5, 0.8333, 0.4237], ["Si", 0.5, 0.3333, 0.4237], ["Si", 0.6667, 0.6667, 0.4237], ["Si", 0.8333, 0.0, 0.4237], ["Si", 0.6667, 0.1667, 0.4237], ["Si", 0.8333, 0.5, 0.4237], ["Si", 0.0, 0.8333, 0.4237], ["Si", 0.0, 0.3333, 0.4237], ["C", 1.0, 0.5, 0.4104], ["C", 0.1667, 0.8333, 0.4104], ["C", 0.0, 0.0, 0.4104], ["C", 0.1667, 0.3333, 0.4104], ["C", 0.3333, 0.6667, 0.4104], ["C", 0.3333, 0.1667, 0.4104], ["C", 0.5, 0.5, 0.4104], ["C", 0.6667, 0.8333, 0.4104], ["C", 0.5, 1.0, 0.4104], ["C", 0.6667, 0.3333, 0.4104], ["C", 0.8333, 0.6667, 0.4104], ["C", 0.8333, 0.1667, 0.4104], ["Si", 1.0, 0.5, 0.37], ["Si", 0.1667, 0.8333, 0.37], ["Si", 0.0, 0.0, 0.37], ["Si", 0.1667, 0.3333, 0.37], ["Si", 0.3333, 0.6667, 0.37], ["Si", 0.3333, 0.1667, 0.37], ["Si", 0.5, 0.5, 0.37], ["Si", 0.6667, 0.8333, 0.37], ["Si", 0.5, 1.0, 0.37], ["Si", 0.6667, 0.3333, 0.37], ["Si", 0.8333, 0.6667, 0.37], ["Si", 0.8333, 0.1667, 0.37], ["C", 0.1667, 0.6667, 0.3565], ["C", 0.3333, 0.0, 0.3565], ["C", 0.1667, 0.1667, 0.3565], ["C", 0.3333, 0.5, 0.3565], ["C", 0.5, 0.8333, 0.3565], ["C", 0.5, 0.3333, 0.3565], ["C", 0.6667, 0.6667, 0.3565], ["C", 0.8333, 0.0, 0.3565], ["C", 0.6667, 0.1667, 0.3565], ["C", 0.8333, 0.5, 0.3565], ["C", 0.0, 0.8333, 0.3565], ["C", 0.0, 0.3333, 0.3565], ["H", 0.1667, 0.6667, 0.3337], ["H", 0.3333, 0.0, 0.3337], ["H", 0.1667, 0.1667, 0.3337], ["H", 0.3333, 0.5, 0.3337], ["H", 0.5, 0.8333, 0.3337], ["H", 0.5, 0.3333, 0.3337], ["H", 0.6667, 0.6667, 0.3337], ["H", 0.8333, 0.0, 0.3337], ["H", 0.6667, 0.1667, 0.3337], ["H", 0.8333, 0.5, 0.3337], ["H", 0.0, 0.8333, 0.3337], ["H", 0.0, 0.3333, 0.3337], ["Si", 0.0028, 0.5013, 0.9998], ["Si", 0.1625, 0.8335, 0.9978], ["Si", 0.9991, 0.0025, 0.9988], ["Si", 0.1658, 0.3359, 0.0057], ["Si", 0.3345, 0.6669, 0.9992], ["Si", 0.3336, 0.1654, 0.9991], ["Si", 0.495, 0.4955, 0.9995], ["Si", 0.6658, 0.8293, 0.999], ["Si", 0.5, 0.0005, 0.9976], ["Si", 0.6645, 0.331, 0.9994], ["Si", 0.8287, 0.6636, 0.0006], ["Si", 0.8331, 0.1654, 0.9985], ["C", 0.1678, 0.6689, 0.0128], ["C", 0.3319, 0.9984, 0.0121], ["C", 0.1672, 0.1665, 0.0134], ["C", 0.3339, 0.5023, 0.0146], ["C", 0.5007, 0.8343, 0.0124], ["C", 0.4986, 0.3311, 0.0132], ["C", 0.6622, 0.6627, 0.0135], ["C", 0.8322, 0.9989, 0.0128], ["C", 0.6661, 0.1655, 0.0126], ["C", 0.833, 0.4981, 0.0133], ["C", 0.9974, 0.8341, 0.0127], ["C", 0.9967, 0.3326, 0.014], ["Si", 0.1671, 0.6677, 0.0532], ["Si", 0.3334, 0.9995, 0.0529], ["Si", 0.1668, 0.1663, 0.054], ["Si", 0.3337, 0.5008, 0.0545], ["Si", 0.5002, 0.834, 0.053], ["Si", 0.5, 0.3328, 0.0535], ["Si", 0.6658, 0.666, 0.0536], ["Si", 0.8328, 0.9994, 0.0532], ["Si", 0.6663, 0.166, 0.0531], ["Si", 0.8332, 0.4995, 0.0535], ["Si", 0.9996, 0.8336, 0.0532], ["Si", 0.999, 0.3331, 0.0542], ["C", 0.1667, 0.5, 0.0671], ["C", 0.3333, 0.8333, 0.0671], ["C", 0.1667, 1.0, 0.0671], ["C", 0.3333, 0.3333, 0.0671], ["C", 0.5, 0.6667, 0.0671], ["C", 0.5, 0.1667, 0.0671], ["C", 0.6667, 0.5, 0.0671], ["C", 0.8333, 0.8333, 0.0671], ["C", 0.6667, 1.0, 0.0671], ["C", 0.8333, 0.3333, 0.0671], ["C", 0.0, 0.6667, 0.0671], ["C", 0.0, 0.1667, 0.0671], ["Si", 0.1667, 0.5, 0.1075], ["Si", 0.3333, 0.8333, 0.1075], ["Si", 0.1667, 1.0, 0.1075], ["Si", 0.3333, 0.3333, 0.1075], ["Si", 0.5, 0.6667, 0.1075], ["Si", 0.5, 0.1667, 0.1075], ["Si", 0.6667, 0.5, 0.1075], ["Si", 0.8333, 0.8333, 0.1075], ["Si", 0.6667, 1.0, 0.1075], ["Si", 0.8333, 0.3333, 0.1075], ["Si", 0.0, 0.6667, 0.1075], ["Si", 0.0, 0.1667, 0.1075], ["C", 0.1667, 0.6667, 0.121], ["C", 0.3333, 0.0, 0.121], ["C", 0.1667, 0.1667, 0.121], ["C", 0.3333, 0.5, 0.121], ["C", 0.5, 0.8333, 0.121], ["C", 0.5, 0.3333, 0.121], ["C", 0.6667, 0.6667, 0.121], ["C", 0.8333, 0.0, 0.121], ["C", 0.6667, 0.1667, 0.121], ["C", 0.8333, 0.5, 0.121], ["C", 0.0, 0.8333, 0.121], ["C", 0.0, 0.3333, 0.121], ["Si", 0.1667, 0.6667, 0.1613], ["Si", 0.3333, 0.0, 0.1613], ["Si", 0.1667, 0.1667, 0.1613], ["Si", 0.3333, 0.5, 0.1613], ["Si", 0.5, 0.8333, 0.1613], ["Si", 0.5, 0.3333, 0.1613], ["Si", 0.6667, 0.6667, 0.1613], ["Si", 0.8333, 0.0, 0.1613], ["Si", 0.6667, 0.1667, 0.1613], ["Si", 0.8333, 0.5, 0.1613], ["Si", 0.0, 0.8333, 0.1613], ["Si", 0.0, 0.3333, 0.1613], ["C", 1.0, 0.5, 0.1746], ["C", 0.1667, 0.8333, 0.1746], ["C", 0.0, 0.0, 0.1746], ["C", 0.1667, 0.3333, 0.1746], ["C", 0.3333, 0.6667, 0.1746], ["C", 0.3333, 0.1667, 0.1746], ["C", 0.5, 0.5, 0.1746], ["C", 0.6667, 0.8333, 0.1746], ["C", 0.5, 1.0, 0.1746], ["C", 0.6667, 0.3333, 0.1746], ["C", 0.8333, 0.6667, 0.1746], ["C", 0.8333, 0.1667, 0.1746], ["Si", 1.0, 0.5, 0.215], ["Si", 0.1667, 0.8333, 0.215], ["Si", 0.0, 0.0, 0.215], ["Si", 0.1667, 0.3333, 0.215], ["Si", 0.3333, 0.6667, 0.215], ["Si", 0.3333, 0.1667, 0.215], ["Si", 0.5, 0.5, 0.215], ["Si", 0.6667, 0.8333, 0.215], ["Si", 0.5, 1.0, 0.215], ["Si", 0.6667, 0.3333, 0.215], ["Si", 0.8333, 0.6667, 0.215], ["Si", 0.8333, 0.1667, 0.215], ["C", 0.1667, 0.6667, 0.2285], ["C", 0.3333, 0.0, 0.2285], ["C", 0.1667, 0.1667, 0.2285], ["C", 0.3333, 0.5, 0.2285], ["C", 0.5, 0.8333, 0.2285], ["C", 0.5, 0.3333, 0.2285], ["C", 0.6667, 0.6667, 0.2285], ["C", 0.8333, 0.0, 0.2285], ["C", 0.6667, 0.1667, 0.2285], ["C", 0.8333, 0.5, 0.2285], ["C", 0.0, 0.8333, 0.2285], ["C", 0.0, 0.3333, 0.2285], ["H", 0.1667, 0.6667, 0.2513], ["H", 0.3333, 0.0, 0.2513], ["H", 0.1667, 0.1667, 0.2513], ["H", 0.3333, 0.5, 0.2513], ["H", 0.5, 0.8333, 0.2513], ["H", 0.5, 0.3333, 0.2513], ["H", 0.6667, 0.6667, 0.2513], ["H", 0.8333, 0.0, 0.2513], ["H", 0.6667, 0.1667, 0.2513], ["H", 0.8333, 0.5, 0.2513], ["H", 0.0, 0.8333, 0.2513], ["H", 0.0, 0.3333, 0.2513], ["O", 0.4103, 0.3505, 0.9122], ["La", 0.4533, 0.848, 0.6567], ["O", 0.4555, 0.5897, 0.8669], ["O", 0.1499, 0.8306, 0.9632], ["O", 0.3407, 0.1826, 0.6197], ["O", 0.2082, 0.0079, 0.7445], ["O", 0.0037, 0.2516, 0.717], ["La", 0.702, 0.6977, 0.6537], ["O", 0.5029, 0.0072, 0.619], ["O", 0.4794, 0.0294, 0.7816], ["O", 0.8414, 0.6627, 0.6195], ["O", 0.8653, 0.0929, 0.8593], ["O", 0.6697, 0.3354, 0.6205], ["O", 0.914, 0.5403, 0.734], ["La", 0.2189, 0.0203, 0.656], ["Mg", 0.9294, 0.6364, 0.8763], ["Mg", 0.4893, 0.8644, 0.805], ["La", 0.4871, 0.6188, 0.9259], ["La", 0.2849, 0.0972, 0.7937], ["O", 0.4572, 0.6487, 0.6712], ["O", 0.4694, 0.481, 0.9655], ["O", 0.7006, 0.1924, 0.9038], ["La", 0.0277, 0.6312, 0.782], ["O", 0.0123, 0.0144, 0.6231], ["O", 0.3392, 0.4863, 0.7332], ["La", 0.601, 0.5306, 0.7677], ["O", 0.7704, 0.4958, 0.79], ["Mg", 0.4221, 0.4878, 0.6952], ["O", 0.9559, 0.4169, 0.6732], ["O", 0.8186, 0.6513, 0.9659], ["Mg", 0.837, 0.4926, 0.949], ["O", 0.8114, 0.0835, 0.7685], ["O", 0.2194, 0.8172, 0.6797], ["O", 0.7159, 0.255, 0.826], ["Mg", 0.5074, 0.3307, 0.6426], ["La", 0.0159, 0.3473, 0.8818], ["O", 0.1546, 0.8493, 0.8072], ["O", 0.7036, 0.0432, 0.6708], ["Mg", 0.6885, 0.8647, 0.7714], ["O", 0.6991, 0.9016, 0.814], ["La", 0.6922, 0.748, 0.8562], ["O", 0.9878, 0.8478, 0.8783], ["O", 0.4149, 0.8537, 0.843], ["O", 0.5377, 0.3421, 0.74], ["La", 0.4946, 0.1962, 0.9274], ["La", 0.0148, 0.6249, 0.6473], ["O", 0.7179, 0.8051, 0.9055], ["La", 0.3445, 0.3179, 0.8646], ["La", 0.9797, 0.8012, 0.7202], ["O", 0.328, 0.1673, 0.9642], ["La", 0.1914, 0.2146, 0.7267], ["O", 0.2304, 0.7092, 0.7463], ["O", 0.8815, 0.6732, 0.6796], ["O", 0.4645, 0.3682, 0.8131], ["O", 0.7522, 0.5689, 0.8543], ["La", 0.7212, 0.2474, 0.7744], ["O", 0.65, 0.8299, 0.6208], ["O", 0.1678, 0.2241, 0.779], ["La", 0.9941, 0.199, 0.6566], ["O", 0.1709, 0.8424, 0.6199], ["Mg", 0.6712, 0.4159, 0.8267], ["O", 0.1499, 0.0891, 0.8375], ["O", 0.842, 0.1666, 0.9641], ["Mg", 0.0115, 0.0381, 0.87], ["Mg", 0.3405, 0.6905, 0.8709], ["O", 0.8346, 0.187, 0.6198], ["O", 0.4264, 0.8002, 0.9072], ["O", 0.0355, 0.4225, 0.7877], ["Mg", 0.6606, 0.1645, 0.6418], ["O", 0.4979, 0.4968, 0.6207], ["La", 0.1971, 0.272, 0.9423], ["O", 0.4166, 0.1261, 0.8726], ["O", 0.9275, 0.6072, 0.9163], ["O", 0.2471, 0.3377, 0.6756], ["O", 0.1505, 0.3607, 0.8431], ["O", 0.5006, 0.1716, 0.6691], ["La", 0.0896, 0.494, 0.7153], ["O", 0.3184, 0.658, 0.6209], ["La", 0.9225, 0.826, 0.9313], ["Mg", 0.3274, 0.4916, 0.6414], ["O", 0.1587, 0.344, 0.6198], ["O", 0.6682, 0.8207, 0.9643], ["O", 0.0062, 0.4996, 0.9652], ["O", 0.1253, 0.6443, 0.8712], ["O", 0.5545, 0.8624, 0.7355], ["La", 0.7775, 0.0369, 0.7166], ["O", 0.2017, 0.471, 0.9136], ["O", 0.0339, 0.0129, 0.6928], ["O", 0.4688, 0.683, 0.7849], ["O", 0.6634, 0.3333, 0.9643], ["O", 0.0112, 0.0207, 0.964], ["La", 0.2145, 0.8988, 0.8544], ["O", 0.6582, 0.1643, 0.7273], ["O", 0.7788, 0.7699, 0.7485], ["O", 0.3372, 0.6564, 0.9648], ["La", 0.6818, 0.9975, 0.9322], ["La", 0.9417, 0.1338, 0.811], ["La", 0.4067, 0.972, 0.733], ["O", 0.0969, 0.1832, 0.8987], ["La", 0.6908, 0.3677, 0.7009], ["O", 0.5752, 0.4683, 0.6765], ["Mg", 0.3969, 0.6796, 0.7466], ["La", 0.6175, 0.0845, 0.8597], ["O", 0.5065, 0.0099, 0.9626], ["La", 0.1877, 0.6809, 0.9313], ["La", 0.2591, 0.4516, 0.7997]]}, "structure_after_r2scan": {"lattice_angstrom": [[9.228, 5.328, 0.0], [-9.228, 5.328, 0.0], [0.0, 0.0, 46.845]], "sites_fractional": [["Si", 0.9996, 0.4989, 0.5762], ["Si", 0.168, 0.8402, 0.5853], ["Si", 0.0018, 0.0042, 0.5881], ["Si", 0.1673, 0.3353, 0.5852], ["Si", 0.3322, 0.6654, 0.5861], ["Si", 0.3347, 0.1703, 0.585], ["Si", 0.5022, 0.5002, 0.5856], ["Si", 0.6638, 0.8336, 0.5866], ["Si", 0.4995, 0.0004, 0.5845], ["Si", 0.6658, 0.3311, 0.5859], ["Si", 0.8368, 0.6696, 0.5852], ["Si", 0.8312, 0.1678, 0.5854], ["C", 0.1666, 0.669, 0.5721], ["C", 0.3338, 0.0026, 0.5714], ["C", 0.1664, 0.1685, 0.5722], ["C", 0.3348, 0.5013, 0.5721], ["C", 0.4972, 0.832, 0.5719], ["C", 0.5025, 0.3353, 0.5716], ["C", 0.6684, 0.668, 0.5724], ["C", 0.8333, 0.001, 0.5732], ["C", 0.6664, 0.1673, 0.5713], ["C", 0.8323, 0.4995, 0.5716], ["C", 0.0009, 0.8373, 0.5723], ["C", 0.0, 0.3325, 0.5708], ["Si", 0.1674, 0.6678, 0.5305], ["Si", 0.3332, 0.0008, 0.5314], ["Si", 0.1665, 0.1666, 0.5319], ["Si", 0.3345, 0.5002, 0.5317], ["Si", 0.4998, 0.8326, 0.5317], ["Si", 0.5002, 0.3332, 0.5315], ["Si", 0.667, 0.6674, 0.5319], ["Si", 0.8331, 0.9995, 0.5323], ["Si", 0.6659, 0.1662, 0.5314], ["Si", 0.8321, 0.4995, 0.5304], ["Si", 0.0001, 0.8353, 0.5319], ["Si", 0.9998, 0.332, 0.5302], ["C", 0.1667, 0.5, 0.5179], ["C", 0.3333, 0.8333, 0.5179], ["C", 0.1667, 1.0, 0.5179], ["C", 0.3333, 0.3333, 0.5179], ["C", 0.5, 0.6667, 0.5179], ["C", 0.5, 0.1667, 0.5179], ["C", 0.6667, 0.5, 0.5179], ["C", 0.8333, 0.8333, 0.5179], ["C", 0.6667, 1.0, 0.5179], ["C", 0.8333, 0.3333, 0.5179], ["C", 0.0, 0.6667, 0.5179], ["C", 0.0, 0.1667, 0.5179], ["Si", 0.1667, 0.5, 0.4775], ["Si", 0.3333, 0.8333, 0.4775], ["Si", 0.1667, 1.0, 0.4775], ["Si", 0.3333, 0.3333, 0.4775], ["Si", 0.5, 0.6667, 0.4775], ["Si", 0.5, 0.1667, 0.4775], ["Si", 0.6667, 0.5, 0.4775], ["Si", 0.8333, 0.8333, 0.4775], ["Si", 0.6667, 1.0, 0.4775], ["Si", 0.8333, 0.3333, 0.4775], ["Si", 0.0, 0.6667, 0.4775], ["Si", 0.0, 0.1667, 0.4775], ["C", 0.1667, 0.6667, 0.464], ["C", 0.3333, 0.0, 0.464], ["C", 0.1667, 0.1667, 0.464], ["C", 0.3333, 0.5, 0.464], ["C", 0.5, 0.8333, 0.464], ["C", 0.5, 0.3333, 0.464], ["C", 0.6667, 0.6667, 0.464], ["C", 0.8333, 0.0, 0.464], ["C", 0.6667, 0.1667, 0.464], ["C", 0.8333, 0.5, 0.464], ["C", 0.0, 0.8333, 0.464], ["C", 0.0, 0.3333, 0.464], ["Si", 0.1667, 0.6667, 0.4237], ["Si", 0.3333, 0.0, 0.4237], ["Si", 0.1667, 0.1667, 0.4237], ["Si", 0.3333, 0.5, 0.4237], ["Si", 0.5, 0.8333, 0.4237], ["Si", 0.5, 0.3333, 0.4237], ["Si", 0.6667, 0.6667, 0.4237], ["Si", 0.8333, 0.0, 0.4237], ["Si", 0.6667, 0.1667, 0.4237], ["Si", 0.8333, 0.5, 0.4237], ["Si", 0.0, 0.8333, 0.4237], ["Si", 0.0, 0.3333, 0.4237], ["C", 1.0, 0.5, 0.4104], ["C", 0.1667, 0.8333, 0.4104], ["C", 0.0, 0.0, 0.4104], ["C", 0.1667, 0.3333, 0.4104], ["C", 0.3333, 0.6667, 0.4104], ["C", 0.3333, 0.1667, 0.4104], ["C", 0.5, 0.5, 0.4104], ["C", 0.6667, 0.8333, 0.4104], ["C", 0.5, 1.0, 0.4104], ["C", 0.6667, 0.3333, 0.4104], ["C", 0.8333, 0.6667, 0.4104], ["C", 0.8333, 0.1667, 0.4104], ["Si", 1.0, 0.5, 0.37], ["Si", 0.1667, 0.8333, 0.37], ["Si", 0.0, 0.0, 0.37], ["Si", 0.1667, 0.3333, 0.37], ["Si", 0.3333, 0.6667, 0.37], ["Si", 0.3333, 0.1667, 0.37], ["Si", 0.5, 0.5, 0.37], ["Si", 0.6667, 0.8333, 0.37], ["Si", 0.5, 1.0, 0.37], ["Si", 0.6667, 0.3333, 0.37], ["Si", 0.8333, 0.6667, 0.37], ["Si", 0.8333, 0.1667, 0.37], ["C", 0.1667, 0.6667, 0.3565], ["C", 0.3333, 0.0, 0.3565], ["C", 0.1667, 0.1667, 0.3565], ["C", 0.3333, 0.5, 0.3565], ["C", 0.5, 0.8333, 0.3565], ["C", 0.5, 0.3333, 0.3565], ["C", 0.6667, 0.6667, 0.3565], ["C", 0.8333, 0.0, 0.3565], ["C", 0.6667, 0.1667, 0.3565], ["C", 0.8333, 0.5, 0.3565], ["C", 0.0, 0.8333, 0.3565], ["C", 0.0, 0.3333, 0.3565], ["H", 0.1667, 0.6667, 0.3337], ["H", 0.3333, 0.0, 0.3337], ["H", 0.1667, 0.1667, 0.3337], ["H", 0.3333, 0.5, 0.3337], ["H", 0.5, 0.8333, 0.3337], ["H", 0.5, 0.3333, 0.3337], ["H", 0.6667, 0.6667, 0.3337], ["H", 0.8333, 0.0, 0.3337], ["H", 0.6667, 0.1667, 0.3337], ["H", 0.8333, 0.5, 0.3337], ["H", 0.0, 0.8333, 0.3337], ["H", 0.0, 0.3333, 0.3337], ["Si", 0.0041, 0.5015, 1.0], ["Si", 0.1633, 0.8328, 0.9977], ["Si", 0.9975, 0.0004, 0.9987], ["Si", 0.1664, 0.3343, 0.0099], ["Si", 0.3343, 0.6667, 0.9995], ["Si", 0.3362, 0.1645, 0.9991], ["Si", 0.4954, 0.4936, 0.9998], ["Si", 0.6645, 0.8276, 0.9993], ["Si", 0.5011, 0.9998, 0.9978], ["Si", 0.6658, 0.3308, 0.9995], ["Si", 0.8289, 0.6632, 0.0003], ["Si", 0.8331, 0.1639, 0.9988], ["C", 0.1682, 0.6685, 0.0129], ["C", 0.3324, 0.9974, 0.0121], ["C", 0.1676, 0.1661, 0.0129], ["C", 0.3334, 0.5008, 0.0147], ["C", 0.5003, 0.8332, 0.0126], ["C", 0.4997, 0.3304, 0.0134], ["C", 0.6622, 0.6615, 0.0135], ["C", 0.8318, 0.9974, 0.0129], ["C", 0.6672, 0.1654, 0.0127], ["C", 0.8341, 0.4981, 0.0132], ["C", 0.9979, 0.8335, 0.0125], ["C", 0.9981, 0.3319, 0.0139], ["Si", 0.1671, 0.6681, 0.0531], ["Si", 0.3338, 0.9992, 0.0528], ["Si", 0.1669, 0.1656, 0.0545], ["Si", 0.3343, 0.5013, 0.055], ["Si", 0.5, 0.8341, 0.053], ["Si", 0.5007, 0.3326, 0.0534], ["Si", 0.666, 0.6656, 0.0535], ["Si", 0.8321, 0.9986, 0.0531], ["Si", 0.6662, 0.1657, 0.053], ["Si", 0.8334, 0.4999, 0.0534], ["Si", 0.9992, 0.8331, 0.053], ["Si", 0.9985, 0.3331, 0.0547], ["C", 0.1667, 0.5, 0.0671], ["C", 0.3333, 0.8333, 0.0671], ["C", 0.1667, 1.0, 0.0671], ["C", 0.3333, 0.3333, 0.0671], ["C", 0.5, 0.6667, 0.0671], ["C", 0.5, 0.1667, 0.0671], ["C", 0.6667, 0.5, 0.0671], ["C", 0.8333, 0.8333, 0.0671], ["C", 0.6667, 1.0, 0.0671], ["C", 0.8333, 0.3333, 0.0671], ["C", 0.0, 0.6667, 0.0671], ["C", 0.0, 0.1667, 0.0671], ["Si", 0.1667, 0.5, 0.1075], ["Si", 0.3333, 0.8333, 0.1075], ["Si", 0.1667, 1.0, 0.1075], ["Si", 0.3333, 0.3333, 0.1075], ["Si", 0.5, 0.6667, 0.1075], ["Si", 0.5, 0.1667, 0.1075], ["Si", 0.6667, 0.5, 0.1075], ["Si", 0.8333, 0.8333, 0.1075], ["Si", 0.6667, 1.0, 0.1075], ["Si", 0.8333, 0.3333, 0.1075], ["Si", 0.0, 0.6667, 0.1075], ["Si", 0.0, 0.1667, 0.1075], ["C", 0.1667, 0.6667, 0.121], ["C", 0.3333, 0.0, 0.121], ["C", 0.1667, 0.1667, 0.121], ["C", 0.3333, 0.5, 0.121], ["C", 0.5, 0.8333, 0.121], ["C", 0.5, 0.3333, 0.121], ["C", 0.6667, 0.6667, 0.121], ["C", 0.8333, 0.0, 0.121], ["C", 0.6667, 0.1667, 0.121], ["C", 0.8333, 0.5, 0.121], ["C", 0.0, 0.8333, 0.121], ["C", 0.0, 0.3333, 0.121], ["Si", 0.1667, 0.6667, 0.1613], ["Si", 0.3333, 0.0, 0.1613], ["Si", 0.1667, 0.1667, 0.1613], ["Si", 0.3333, 0.5, 0.1613], ["Si", 0.5, 0.8333, 0.1613], ["Si", 0.5, 0.3333, 0.1613], ["Si", 0.6667, 0.6667, 0.1613], ["Si", 0.8333, 0.0, 0.1613], ["Si", 0.6667, 0.1667, 0.1613], ["Si", 0.8333, 0.5, 0.1613], ["Si", 0.0, 0.8333, 0.1613], ["Si", 0.0, 0.3333, 0.1613], ["C", 1.0, 0.5, 0.1746], ["C", 0.1667, 0.8333, 0.1746], ["C", 0.0, 0.0, 0.1746], ["C", 0.1667, 0.3333, 0.1746], ["C", 0.3333, 0.6667, 0.1746], ["C", 0.3333, 0.1667, 0.1746], ["C", 0.5, 0.5, 0.1746], ["C", 0.6667, 0.8333, 0.1746], ["C", 0.5, 1.0, 0.1746], ["C", 0.6667, 0.3333, 0.1746], ["C", 0.8333, 0.6667, 0.1746], ["C", 0.8333, 0.1667, 0.1746], ["Si", 1.0, 0.5, 0.215], ["Si", 0.1667, 0.8333, 0.215], ["Si", 0.0, 0.0, 0.215], ["Si", 0.1667, 0.3333, 0.215], ["Si", 0.3333, 0.6667, 0.215], ["Si", 0.3333, 0.1667, 0.215], ["Si", 0.5, 0.5, 0.215], ["Si", 0.6667, 0.8333, 0.215], ["Si", 0.5, 1.0, 0.215], ["Si", 0.6667, 0.3333, 0.215], ["Si", 0.8333, 0.6667, 0.215], ["Si", 0.8333, 0.1667, 0.215], ["C", 0.1667, 0.6667, 0.2285], ["C", 0.3333, 0.0, 0.2285], ["C", 0.1667, 0.1667, 0.2285], ["C", 0.3333, 0.5, 0.2285], ["C", 0.5, 0.8333, 0.2285], ["C", 0.5, 0.3333, 0.2285], ["C", 0.6667, 0.6667, 0.2285], ["C", 0.8333, 0.0, 0.2285], ["C", 0.6667, 0.1667, 0.2285], ["C", 0.8333, 0.5, 0.2285], ["C", 0.0, 0.8333, 0.2285], ["C", 0.0, 0.3333, 0.2285], ["H", 0.1667, 0.6667, 0.2513], ["H", 0.3333, 0.0, 0.2513], ["H", 0.1667, 0.1667, 0.2513], ["H", 0.3333, 0.5, 0.2513], ["H", 0.5, 0.8333, 0.2513], ["H", 0.5, 0.3333, 0.2513], ["H", 0.6667, 0.6667, 0.2513], ["H", 0.8333, 0.0, 0.2513], ["H", 0.6667, 0.1667, 0.2513], ["H", 0.8333, 0.5, 0.2513], ["H", 0.0, 0.8333, 0.2513], ["H", 0.0, 0.3333, 0.2513], ["O", 0.4207, 0.3492, 0.9131], ["La", 0.4583, 0.8431, 0.6563], ["O", 0.4694, 0.5883, 0.8683], ["O", 0.1517, 0.8281, 0.9629], ["O", 0.3416, 0.1795, 0.6196], ["O", 0.213, 0.9964, 0.7432], ["O", 0.0076, 0.2411, 0.7157], ["La", 0.7047, 0.6903, 0.6538], ["O", 0.5044, 0.0038, 0.6191], ["O", 0.4805, 0.0168, 0.7806], ["O", 0.8452, 0.6581, 0.6196], ["O", 0.8811, 0.0988, 0.8589], ["O", 0.6687, 0.3308, 0.6208], ["O", 0.9101, 0.5198, 0.7344], ["La", 0.2243, 0.0204, 0.6566], ["Mg", 0.9338, 0.6298, 0.8765], ["Mg", 0.4954, 0.8586, 0.8052], ["La", 0.4961, 0.6192, 0.9267], ["La", 0.2868, 0.0842, 0.7934], ["O", 0.4542, 0.6379, 0.6709], ["O", 0.4631, 0.4758, 0.9661], ["O", 0.7078, 0.1888, 0.904], ["La", 0.0345, 0.6156, 0.7837], ["O", 0.0127, 0.014, 0.623], ["O", 0.3471, 0.4734, 0.733], ["La", 0.6147, 0.5269, 0.7658], ["O", 0.779, 0.494, 0.7902], ["Mg", 0.423, 0.4763, 0.6944], ["O", 0.9637, 0.4127, 0.6721], ["O", 0.8194, 0.6513, 0.9656], ["Mg", 0.8407, 0.492, 0.9491], ["O", 0.8095, 0.0762, 0.7677], ["O", 0.2241, 0.8123, 0.68], ["O", 0.7152, 0.2433, 0.8247], ["Mg", 0.5058, 0.3253, 0.643], ["La", 0.0287, 0.3475, 0.8812], ["O", 0.1581, 0.8358, 0.8074], ["O", 0.7085, 0.0349, 0.67], ["Mg", 0.6934, 0.8577, 0.7718], ["O", 0.7061, 0.8988, 0.8143], ["La", 0.7031, 0.7445, 0.8567], ["O", 0.9932, 0.8432, 0.878], ["O", 0.4233, 0.8486, 0.8434], ["O", 0.551, 0.327, 0.7415], ["La", 0.4999, 0.1903, 0.928], ["La", 0.0235, 0.625, 0.6479], ["O", 0.7287, 0.8087, 0.9059], ["La", 0.3583, 0.3136, 0.8655], ["La", 0.9905, 0.793, 0.7206], ["O", 0.3301, 0.1645, 0.9644], ["La", 0.1943, 0.2025, 0.7265], ["O", 0.2312, 0.6942, 0.746], ["O", 0.8895, 0.6664, 0.6793], ["O", 0.47, 0.3634, 0.8124], ["O", 0.7556, 0.5584, 0.8547], ["La", 0.7133, 0.2382, 0.7724], ["O", 0.6493, 0.8229, 0.621], ["O", 0.1704, 0.2105, 0.7783], ["La", 0.9956, 0.1934, 0.6562], ["O", 0.1728, 0.8418, 0.6201], ["Mg", 0.6761, 0.4091, 0.8261], ["O", 0.1693, 0.0863, 0.8381], ["O", 0.847, 0.1685, 0.9646], ["Mg", 0.0244, 0.0384, 0.8691], ["Mg", 0.3496, 0.6844, 0.8712], ["O", 0.8374, 0.1881, 0.6196], ["O", 0.4301, 0.7963, 0.9076], ["O", 0.0451, 0.4083, 0.7895], ["Mg", 0.6631, 0.1594, 0.6413], ["O", 0.4998, 0.4932, 0.6208], ["La", 0.2038, 0.272, 0.9421], ["O", 0.4232, 0.1161, 0.8744], ["O", 0.9346, 0.6072, 0.9166], ["O", 0.257, 0.3172, 0.6742], ["O", 0.172, 0.3653, 0.8443], ["O", 0.4969, 0.1618, 0.6692], ["La", 0.0878, 0.4812, 0.7161], ["O", 0.3152, 0.6543, 0.621], ["La", 0.9348, 0.8272, 0.931], ["Mg", 0.3291, 0.4871, 0.6408], ["O", 0.158, 0.3451, 0.6196], ["O", 0.6651, 0.8179, 0.9646], ["O", 0.0086, 0.4969, 0.9655], ["O", 0.1304, 0.6368, 0.8718], ["O", 0.5552, 0.8471, 0.7336], ["La", 0.782, 0.0209, 0.7164], ["O", 0.2096, 0.4683, 0.9142], ["O", 0.0319, 0.9993, 0.6929], ["O", 0.4783, 0.6771, 0.7845], ["O", 0.6659, 0.334, 0.9644], ["O", 0.0112, 0.0198, 0.964], ["La", 0.2229, 0.8922, 0.855], ["O", 0.66, 0.1494, 0.7253], ["O", 0.7889, 0.7694, 0.748], ["O", 0.3369, 0.6531, 0.9652], ["La", 0.6915, 0.9978, 0.9329], ["La", 0.9436, 0.1402, 0.8095], ["La", 0.4098, 0.9591, 0.7313], ["O", 0.1117, 0.1764, 0.8994], ["La", 0.6965, 0.355, 0.6999], ["O", 0.5823, 0.463, 0.6771], ["Mg", 0.4001, 0.6668, 0.7464], ["La", 0.626, 0.0789, 0.8601], ["O", 0.5105, 0.0091, 0.9629], ["La", 0.191, 0.6759, 0.9313], ["La", 0.2775, 0.4401, 0.8]]}, "definitions": "The barrier for holes is the channel's valence edge less the insulator's, and that for electrons is the insulator's conduction edge less the channel's. By our own rule, the glass's valence edge passes over one filled level for every 20 anions, which in oxides usually puts it 0.2 to 0.7 eV under the highest, and with nitrogen can put it further. Its conduction edge passes over up to as many empty levels that are spread over fewer than ten atoms.", "run_times": ["r²SCAN and HSE06 on the channel's crystal (8 atoms): 8 s on 16 vCPUs (Intel Xeon).", "melt, quench and vibrations of the glass with PET-MAD, 6 runs (101 atoms): 1,826 to 1,907 s each on 4 vCPUs (AMD EPYC).", "r²SCAN relaxation of the glass in the DFT code, 6 runs (101 atoms): 114 to 884 s each on 16 vCPUs (AMD EPYC, Intel Xeon).", "levels of the glass in the DFT code, once with HSE06 and twice with dielectric-dependent PBE0, 6 runs (101 atoms): 288 to 979 s each on 16 vCPUs (AMD EPYC, Intel Xeon).", "melt and quench of the insulator on the channel with PET-MAD, 10 runs (274 atoms): 724 to 2,111 s each on 16 vCPUs (AMD EPYC, Intel Xeon).", "r²SCAN relaxation of the stack in the DFT code, 10 runs (370 atoms): 243 to 831 s each on 16 vCPUs (AMD EPYC, Intel Xeon)."]}